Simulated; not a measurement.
{"formula": "Sc2MoO6", "space_group": "P4_2/mnm", "property": "effective masses", "method": {"name": "r²SCAN without spin–orbit coupling or phonons, as the bare bands' conductivity masses, averaged over each edge's carriers at 300 K", "program": "The DFT code and BoltzTraP2 26.3.1", "known_error": "In our tests against HSE06 with spin–orbit coupling, r²SCAN's mean masses were 8% off for the electrons of 12 semiconductors and 13% off for the holes of nine, which were mostly too light."}, "notes": ["A carrier's mass is the harmonic mean over directions.", "The distance to the next band is the least at one k-point, among the states within 0.1 eV of the edge.", "The remaining notes are on the crystal's structure and ground state.", "The gap in r²SCAN is typically 20 to 30% too narrow, by our tests."], "structure": {"cell": {"a": 4.752, "c": 9.308}, "sites": [["Sc", "4e", 0, 0, 0.3333], ["Mo", "2a", 0, 0, 0], ["O", "4f", 0.2874, 0.2874, 0], ["O", "8j", 0.3102, 0.3102, 0.3471]], "relaxed_in": "r²SCAN", "starting_structure": "a calculated one from the Alexandria database"}, "values": {"electron_mass_mₑ": 2.8, "electron_masses_by_direction_mₑ": {"in the ab plane": 4.7, "along c": 1.5}, "electron_density_of_states_mass_mₑ": 5.0, "effective_density_of_conduction_states_at_300_K_per_cm3": 2.8e+20, "conduction_bottom_at": "Γ", "distance_to_the_next_conduction_band_eV": 0.03, "hole_mass_mₑ": 2.2, "hole_masses_by_direction_mₑ": {"in the ab plane": 2.0, "along c": 2.5}, "hole_density_of_states_mass_mₑ": 2.2, "effective_density_of_valence_states_at_300_K_per_cm3": 8.1e+19, "valence_top_at": "Γ", "distance_to_the_next_valence_band_eV": 0.23}, "ground_state": {"method": "r²SCAN", "program": "dft", "energy_above_hull_meV_per_atom": 50, "magnetic_order": "none"}, "run_times": {"this_property": ["r²SCAN single point with band energies, 2 runs (18 atoms, 75 k-points): 9 s (bands at 25 k-points) and 11 s (bands at 40 k-points) on 4 vCPUs.", "r²SCAN single point with band energies, 4 runs (18 atoms, 75 k-points): from 10 s (bands at 205 k-points) to 13 s (bands at 320 k-points) on 16 vCPUs (AMD EPYC), summing to 45 s.", "BoltzTraP2, band interpolation and Boltzmann transport (18 atoms, 6 bands, 426 irreducible k-points): 24 s on 4 vCPUs (AMD EPYC).", "Together these used 15 vCPU-minutes."]}}